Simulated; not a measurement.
{"formula": "TaNbMnRu", "space_group": "P4mm", "property": "magnetic ground state among collinear orders", "method": {"name": "r²SCAN", "program": "dft", "known_error": "On metals of V to Ni other than oxides and halides in our tests, it told rightly whether a magnet has a net moment or is an antiferromagnet in 82 of 96, made strong magnets' net moments 14% too large on average, and gave moments to 13 of 22 that have no magnetic order. Its competing phases and elements may have used any of our builds. Put on one zero, their energies agreed within 0.13 meV per atom in nine of ten, but about one magnetic run in fifty ended in another state."}, "notes": ["The values leave out spin–orbit coupling."], "structure": {"cell": {"a": 3.086, "c": 6.272}, "sites": [["Ta", "1a", 0, 0, 0], ["Nb", "1a", 0, 0, 0.4744], ["Mn", "1b", 0.5, 0.5, 0.235], ["Ru", "1b", 0.5, 0.5, 0.7449]], "relaxed_in": "r²SCAN", "starting_structure": "a calculated one from the Alexandria database"}, "values": {"magnetic_order": "none", "kind_of_order_is_decided_in_this_method": true, "net_moment_μB_per_formula_unit": 0.0}, "ground_state": {"method": "r²SCAN", "program": "dft", "energy_above_hull_meV_per_atom": 63}, "notes_on_the_results": {"notes": ["No lower state came from starting with parallel or opposed spins."]}}